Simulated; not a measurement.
{"formula": "Cs2PbGeO4", "space_group": "Pmmn", "property": "band gap", "method": {"name": "HSE06, without phonons or spin–orbit coupling, but for the values that name the coupling", "program": "dft", "known_error": "In our tests on 56 compounds of Tl, Pb or Bi, HSE06 without spin–orbit coupling missed the measured gap by 0.5 eV on average, and was usually too wide."}, "notes": ["HSE06's band edges were sought on its k-mesh, at points where the ground state's bands lie at or near their edges, and where its own levels pointed to a narrower gap. So a place that symmetry doesn't fix is usually taken from those bands, and is only rough.", "The change that spin–orbit coupling makes to the gap is from HSE06 made self-consistent with it.", "In our tests on 16 gaps under 4 eV, HSE06 with the coupling was 0.2 eV narrower than measured on average, and it can be 1 eV narrower in an ionic crystal.", "Coordinates of k are in the reciprocal axes of the conventional cell."], "structure": {"origin_choice": 2, "cell": {"a": 6.18, "b": 8.055, "c": 6.888}, "sites": [["Cs", "4e", 0.25, 0.0099, 0.221], ["Pb", "2a", 0.25, 0.25, 0.7158], ["Ge", "2b", 0.25, 0.75, 0.6473], ["O", "4e", 0.25, 0.5654, 0.7806], ["O", "4f", 0.5151, 0.25, 0.5057]], "relaxed_in": "r²SCAN", "starting_structure": "a calculated one from the Alexandria database"}, "values": {"band_gap_eV": 4.14, "gap_type": "indirect", "valence_top_at": "near k = (0.28, 0.46, 0.04)", "conduction_bottom_at": "near k = (0.14, 0, 0)", "least_direct_gap_eV": 4.41, "least_direct_gap_at": "near k = (0, 0.39, 0.31)", "band_gap_with_spin_orbit_eV": 3.79, "least_direct_gap_with_spin_orbit_eV": 4.11}, "ground_state": {"method": "r²SCAN", "program": "dft", "energy_above_hull_meV_per_atom": 39, "band_gap_eV": 3.41, "band_gap_with_spin_orbit_eV": 3.05, "magnetic_order": "none"}, "run_times": {"this_property": ["HSE06 single point with band energies, 2 runs (16 atoms): 16 s (18 k-points, bands at 4 k-points) and 22 s (3×3×3 k-mesh, bands at 9 k-points) on 16 vCPUs (Intel Xeon).", "HSE06+SOC single point with band energies (16 atoms, 18 k-points, bands at 4 k-points): 56 s on 32 vCPUs (Intel Xeon).", "Together these used 40 vCPU-minutes."]}}